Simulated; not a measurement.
{"formula": "Ba2CaSnS4", "space_group": "P2/m", "property": "relaxed structure and formation energy", "method": {"name": "r²SCAN+rVV10", "program": "dft"}, "notes": ["A learned potential took the relaxation's first steps, and DFT finished it. No distortion of lower symmetry was looked for, except any that an order of spins or orbitals brings, so the crystal may be unstable against one.", "The values with spin–orbit coupling rest on a further run, with no atom moved. All the others leave it out.", "The hull is built from a list of measured and predicted phases of these elements, in the same method. Most of those were relaxed by a learned potential and then loosely by DFT, which in a few left the potential's cell as it was.", "A label such as Ba1 counts that element's sites, in the structure's order.", "The formation energy is relative to bcc Ba, fcc Ca, grey Sn and orthorhombic S₈.", "Our list of phases has no other structure of this formula, so none was compared.", "The gap in r²SCAN+rVV10 is typically 20 to 30% too narrow, by our tests."], "structure": {"cell": {"a": 7.408, "b": 4.292, "c": 7.477, "beta": 109.38}, "sites": [["Ba", "1a", 0, 0, 0], ["Ba", "1f", 0, 0.5, 0.5], ["Ca", "1e", 0.5, 0.5, 0], ["Sn", "1g", 0.5, 0, 0.5], ["S", "2m", 0.2748, 0, 0.7629], ["S", "2n", 0.2722, 0.5, 0.2517]], "relaxed_in": "r²SCAN+rVV10", "before_relaxation": {"source": "a calculated one from the Alexandria database", "space_group": "P2/m", "cell": {"a": 7.475, "b": 4.339, "c": 7.547, "beta": 109.43}, "sites": [["Ba", "1a", 0, 0, 0], ["Ba", "1f", 0, 0.5, 0.5], ["Ca", "1e", 0.5, 0.5, 0], ["Sn", "1g", 0.5, 0, 0.5], ["S", "2m", 0.2746, 0, 0.7628], ["S", "2n", 0.272, 0.5, 0.2515]]}}, "values": {"formation_energy_eV_per_atom": -1.9, "energy_above_hull_meV_per_atom": 99, "cohesive_energy_eV_per_atom": 4.7, "band_gap_eV": 1.62, "gap_is_direct": false, "least_direct_gap_eV": 2.12, "density_g_per_cm3": 4.16, "volume_Å3_per_atom": 28.03, "magnetic_order": "none", "formation_energy_with_spin_orbit_eV_per_atom": -1.897, "band_gap_with_spin_orbit_eV": 1.61, "least_direct_gap_with_spin_orbit_eV": 2.09, "dimensions_of_bonding": 3, "is_polar": false, "nearest_neighbours_Å": {"Ca–S": 2.92, "Sn–S": 2.97, "Ba–S": 3.11}, "neighbours": {"Ba1": "6 S at 3.11 Å [BaS₆ octahedron, angles 86 to 94°]", "Ba2": "6 S at 3.16 Å [BaS₆ octahedron, angles 86 to 94°]", "Ca": "6 S (2 at 2.92 and 4 at 2.93 Å) [CaS₆ octahedron, angles 86 to 94°]", "Sn": "6 S at 2.97 Å [SnS₆ octahedron, angles 85 to 95°]", "S1": "2 Ca at 2.93 Å, 1 Sn at 2.97 Å and 3 Ba (1 at 3.11 and 2 at 3.16 Å)", "S2": "1 Ca at 2.92 Å, 2 Sn at 2.97 Å and 3 Ba (2 at 3.11 and 1 at 3.16 Å)"}, "lowest_mixture_of_other_formulas": [{"formula": "BaSnS2", "space_group": "P2_1/c", "share_of_atoms": 0.5, "formation_energy_eV_per_atom": -1.53, "structure_is_from": "the Materials Project"}, {"formula": "BaS", "space_group": "Fm-3m", "share_of_atoms": 0.25, "formation_energy_eV_per_atom": -2.448, "structure_is_from": "the Materials Project"}, {"formula": "CaS", "space_group": "Fm-3m", "share_of_atoms": 0.25, "formation_energy_eV_per_atom": -2.485, "structure_is_from": "the Materials Project"}], "energy_above_that_mixture_meV_per_atom": 99}, "notes_on_the_results": {"notes": ["Through its 6 S, Ba1 shares edges with 6 Ba, 4 Ca and 2 Sn, and corners with 6 Sn. Through its 6 S, Ba2 shares edges with 6 Ba, 2 Ca and 4 Sn, and corners with 6 Ca. Through its 6 S, Ca shares edges with 6 Ba, 2 Ca and 4 Sn, and corners with 6 Ba. Through its 6 S, Sn shares edges with 6 Ba, 4 Ca and 2 Sn, and corners with 6 Ba.", "No moments survive from a start with parallel spins.", "The band gap is indirect, from the zone-boundary point k = (0.5, 0.5, 0) to Γ. The least direct gap lies at the zone-boundary point k = (0.5, 0, 0). Here k is in the reciprocal axes of the conventional cell."], "on_the_method": {"known_error": "On compounds with a large volume per atom in our tests, it missed measured formation enthalpies by 0.06 eV per atom and volumes by 1.7% on average. Its competing phases and elements may have used any of our builds. Put on one zero, their energies agreed within 0.13 meV per atom in nine of ten, but about one magnetic run in fifty ended in another state."}}, "run_times": {"relaxation_and_ground_state": ["The learned potential PET-MAD, first guess at the structure, which DFT may not use (8 atoms): 14 s on 4 vCPUs (AMD EPYC).", "r²SCAN+rVV10 single point, 2 runs (8 atoms): 8 s (32 k-points) and 9 s (48 k-points, spin-polarised) on 4 vCPUs (AMD EPYC).", "r²SCAN+rVV10 relaxation (8 atoms, 48 k-points, 5 steps): 22 s on 4 vCPUs (AMD EPYC).", "r²SCAN+rVV10 relaxation (8 atoms, 168 k-points, 2 steps): 8 s on 16 vCPUs (AMD EPYC).", "r²SCAN+rVV10 single point with band energies (8 atoms, 48 k-points, bands at 109 k-points): 7 s on 16 vCPUs (AMD EPYC).", "r²SCAN+rVV10 single point with band energies, 2 runs (8 atoms, 48 k-points): 8 s (bands at 10 k-points) and 23 s (bands at 66 k-points) on 4 vCPUs (AMD EPYC).", "r²SCAN+rVV10+SOC single point with band energies (8 atoms, 32 k-points, bands at 10 k-points): 8 s on 16 vCPUs (AMD EPYC).", "Together these used 12 vCPU-minutes."]}}